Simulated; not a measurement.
{"formula": "DyAgSe2", "space_group": "I4_1md", "property": "surface energy and band edges", "of": {"face": "(1 0 1)", "terminations": ["Se, with Ag at 0.10 Å beneath it as cut", "Ag, with Se at 0.28 Å beneath it as cut"]}, "method": {"name": "r²SCAN on a slab", "program": "our DFT code"}, "notes": ["The cut breaks 7.8 Ag–Se (2.84 to 2.91 Å) and 5.2 Dy–Se (2.83 to 2.84 Å) bonds per nm², for the two new faces together.", "The slab's two sides differ, so its energy and stress are their means, and any pair of numbers is in the order of the terminations.", "The slab is bare and stoichiometric. A learned potential (PET-OMat) chose its cut.", "The remaining notes are on the crystal's structure and ground state.", "A real form can lie above another if it is made at high pressure or temperature. DFT can also misrank two forms, as r²SCAN puts rutile above anatase, and hcp Co above bcc.", "Dy is calculated as trivalent, with its 4f electrons held in the core, so their moment and levels are left out. Its PAW file is pslibrary's, regenerated with an added f projector that was set by agreement with VASP.", "r²SCAN puts Cu's and Ag's filled d levels too high, so such a compound's gap is typically 0.6 to 1.1 eV too narrow, and can close."], "caution": "Some of these results are doubtful; see the notes after them.", "structure": {"cell": {"a": 5.655, "c": 12.314}, "sites": [["Ag", "4a", 0, 0, 0], ["Dy", "4a", 0, 0, 0.4644], ["Se", "4a", 0, 0, 0.2303], ["Se", "4a", 0, 0, 0.6951]], "relaxed_in": "r²SCAN", "starting_structure": "a calculated one from the Materials Project", "slab": {"atoms": 32, "thickness_A": 20.6, "surface_cell": {"a": 5.65, "b": 7.34, "gamma": 112.7}}}, "values": {"mean_surface_energy_J_per_m2": null, "ionisation_energy_eV": null, "electron_affinity_eV": null}, "ground_state": {"method": "r²SCAN", "program": "our DFT code", "energy_above_hull_meV_per_atom": 37, "magnetic_order_without_4f_moments": "none"}, "notes_on_the_results": {"notes": ["As cut, the slab has an electric field inside, from a polar cut or from charge that passes between its sides, and it wasn't relaxed. Another termination of this face needn't have one. Such a field tilts a slab's levels, and makes its energy depend on its thickness. So its figures are unreliable, and none is given as a value.", "The remaining notes are on the crystal's structure and ground state.", "The crystal lies 37 meV per atom above another structure of this formula, one built by analogy with a form of DyAgTe₂, in space group P-42_1m."], "on_the_method": {"known_error": "None applies, since it gives no value."}}, "run_times": {"this_property": ["The learned potential PET-OMat, first guess at the structure, which DFT may not use (8 atoms): 11 s on 4 vCPUs (AMD EPYC).", "The learned potential PET-OMat, screening and relaxations of candidate slabs, 5 runs (at most 128 atoms): from 53 s (1 face) to 7.2 min (13 faces) on 16 vCPUs, summing to 16 min.", "Our DFT code, r²SCAN single point, 16 runs: from 14 s (32 atoms, 16 k-points, cell with vacuum) to 13 min (48 atoms, 50 k-points, cell with vacuum) on 16 vCPUs, summing to 71 min.", "Our DFT code, r²SCAN single point, 10 runs: from 19 s (8 atoms, 80 k-points) to 4.9 min (8 atoms, 1,000 k-points) on 4 vCPUs (Intel Xeon), summing to 11 min.", "Our DFT code, r²SCAN relaxation in a fixed cell, 2 runs (6 k-points, cell with vacuum): 39 s (32 atoms, 6 steps) and 46 s (48 atoms, 8 steps) on 16 vCPUs.", "Our DFT code, r²SCAN single point with band energies (48 atoms, 8 k-points, bands at 18 k-points, cell with vacuum): 80 s on 16 vCPUs (AMD EPYC).", "Our DFT code, r²SCAN single point with band energies, 2 runs (8 atoms, bands at 1 k-point): 10 s (32 k-points) and 11 s (75 k-points) on 4 vCPUs (Intel Xeon).", "Our DFT code, HSE06 single point with band energies (8 atoms, 75 k-points, bands at 2 k-points): 45 s on 16 vCPUs (AMD EPYC).", "Our DFT code, HSE06 single point (32 atoms, 3 k-points, cell with vacuum): 6.8 min on 16 vCPUs (AMD EPYC).", "Together these used 27 vCPU-hours.", "These runs were for 8 cuts of its faces together."]}}